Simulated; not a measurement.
{"conductor": "Mo (bcc)", "boundary": "Σ13 (510)[001] symmetric tilt boundary", "disorientation_deg": 22.6, "guest": "P", "series": ["The resistance that guests add to the Σ13 (510)[001] symmetric tilt boundary of Mo (bcc)", "The resistance that P adds to conductors' grain boundaries"], "method": "Landauer transmission at zero bias between two semi-infinite perfect crystals, from plane-wave PAW DFT in our DFT code, in r²SCAN, PBEsol and LAK (the meta-GGA of Lebeda, Aschebrock and Kümmel), all on one structure. The junction's potential comes from a slab of 81 atoms, with about 15 Å or more of each crystal, k-points that span 38 Å or more, a Gaussian smearing of 0.1 eV and no search for lower electronic states. Each crystal's potential comes from a bulk run of its own. The plane waves fade out smoothly around 450 eV in r²SCAN, 300 eV in PBEsol and 570 eV in LAK. The conductance per area, G, is averaged over the electrons' energies at 300 K, with the atoms at rest, and is summed over 1,150 inequivalent k-points in r²SCAN, which the program refined. With G₁ and G₂ the perfect crystals' ballistic conductances, the specific resistance is 1/G − (1/G₁ + 1/G₂)/2, a formula that takes the arriving electrons' directions to be randomised. 1 fΩ m² is 10⁻¹⁵ Ω m². Those sizes and methods are of the cell with 3.95 guests per nm². The clean boundary has the same cutoffs, in its own repeat.", "structure_found_by": "The clean boundary is flat, ordered and at 0 K. 3,068 trials on interatomic potentials, ranked by the learned potential PET-MAD, proposed its forms. r²SCAN relaxed the best in a periodic bicrystal, whose boundaries are about 13 Å apart, and this is the lowest that ended soundly, or the simplest that ties with it. It was then set between two perfect crystals at r²SCAN's lattice, which were held at the offset of that bicrystal's grains, and r²SCAN relaxed the 20 Å between them again, in a slab with about 7 Å or more of each. At 1.32 guests per nm², a learned potential proposed the guest's sites, r²SCAN relaxed 4 of them, and the lowest sound one was taken. Each denser cell starts from that site in a smaller repeat, with no new search, so it needn't be the lowest form at its coverage, and whether it would form wasn't calculated. Every cell was relaxed as a bicrystal with guests at one of its two boundaries, whose grains could part and slide, and then between perfect crystals as the clean one was. The guests are an ordered array, and not a random one. The dilute guest had no moment over 0.1 μB, so no cell has spin.", "tests": "On 15 ordered grain boundaries in 11 conductors, 25 Å of each crystal in the slab changed the resistance by at most 0.5%. Relaxing a region about 10 Å thicker around each of those boundaries changed its resistance by at most 2%. As a second code, SIESTA with TBtrans repeated 200 of our smaller ordered boundaries in PBEsol, on the same structures and by the same formula. Of those, 95 had a guest, and 183 were drawn at random. It gave no result on 2 more. Our DFT code's whole resistance differed from SIESTA's by a median 1.3%, and by at most 20%. In seven null tests, in which the guest was the host's own atom in a shaken supercell, the resistance came within 1.5% of the clean boundary's, and our margin for a real change is twice that. Without the refined run, what the guests add in the main method moved by a median 0.2% of the clean boundary's resistance, and by at most 3%, in 51 cells of 19 cases. A null test at copper's coherent twin was then 3.6% off, so without that run the margin is 7% at a boundary that reflects under a tenth.", "lab_check": "We found no usable measurement of what a known amount of an impurity adds to a boundary's resistance. On elemental metals' clean boundaries this method missed its lab check, as in earlier studies, since real polycrystals resisted up to several times as much.", "the_dilute_site": {"about": "In r²SCAN, PBEsol and RPBE, on r²SCAN's structures, scaled to each method's lattice, at a fixed length and at 0 K. A negative energy favours the boundary over the guest's lowest site in the bulk. In 20 tests, twice the area moved such an energy by about 0.04 eV on average (3 to 6% of the mean size), and by 0.2 eV at most. The lab check above isn't of these energies.", "sort": "an added atom", "distance_from_the_boundary's_plane_A": 0.0, "segregation_energy_eV": {"r²SCAN": -2.47, "PBEsol": -2.25, "RPBE": -2.3}}, "by_coverage": [{"guests_per_nm2": 1.32, "guests'_spacing_along_their_rows_and_between_those_A": [9.3, 8.1], "doubts": ["Some of these results are doubtful; see the notes after them."], "results": {"r²SCAN": {"specific_resistance_fOhm_m2": 0.615, "conductance_per_fOhm_m2": 0.7013, "perfect_crystal's_ballistic_conductance_per_fOhm_m2": 1.23, "percent_of_channels_reflected": 43.1, "program's_estimate_of_the_k_sum's_error_in_the_conductance_percent": 0.8}, "PBEsol": {"specific_resistance_fOhm_m2": 0.6, "conductance_per_fOhm_m2": 0.7213, "perfect_crystal's_ballistic_conductance_per_fOhm_m2": 1.27, "percent_of_channels_reflected": 43.3, "program's_estimate_of_the_k_sum's_error_in_the_conductance_percent": 0.8}, "LAK": {"specific_resistance_fOhm_m2": 0.632, "conductance_per_fOhm_m2": 0.6796, "perfect_crystal's_ballistic_conductance_per_fOhm_m2": 1.19, "percent_of_channels_reflected": 42.9, "program's_estimate_of_the_k_sum's_error_in_the_conductance_percent": 0.8}}, "clean_boundary's_specific_resistance_fOhm_m2": {"r²SCAN": 0.588, "PBEsol": 0.56, "LAK": 0.625}, "added_resistance_fOhm_m2": {"r²SCAN": 0.027, "PBEsol": 0.04, "LAK": 0.007}, "added_as_percent_of_the_clean": {"r²SCAN": 5, "PBEsol": 7, "LAK": 1}, "agreement": "The change is within our margin of 3% in some of the methods.", "in_r²SCAN": {"guest's_neighbours_within_1.25_times_its_shortest_bonds_A": {"Mo": [2.44, 2.44, 2.46, 2.46, 2.46, 2.46, 2.48, 2.48]}, "widening_over_the_clean_boundary_A": 0.12, "grains'_slide_from_the_start_A": 0.0, "largest_change_in_a_distance_under_3.5_A_from_the_start_A": 0.03, "guest's_Bader_charge_e": -1.29}, "notes_on_the_results": {"doubts": ["The methods differ by more than twofold on what the guest adds, so its size is unsettled.", "In r²SCAN and PBEsol and LAK this cell or the clean one lacks the second, refined self-consistent run, so their difference is less sure."]}}, {"guests_per_nm2": 3.95, "guests'_spacing_along_their_rows_and_between_those_A": [3.2, 8.0], "doubts": ["Some of these results are doubtful; see the notes after them."], "results": {"r²SCAN": {"specific_resistance_fOhm_m2": 0.909, "conductance_per_fOhm_m2": 0.5819, "perfect_crystal's_ballistic_conductance_per_fOhm_m2": 1.24, "percent_of_channels_reflected": 52.9, "program's_estimate_of_the_k_sum's_error_in_the_conductance_percent": 0.8}, "PBEsol": {"specific_resistance_fOhm_m2": 0.868, "conductance_per_fOhm_m2": 0.6046, "perfect_crystal's_ballistic_conductance_per_fOhm_m2": 1.27, "percent_of_channels_reflected": 52.5, "program's_estimate_of_the_k_sum's_error_in_the_conductance_percent": 0.8}, "LAK": {"specific_resistance_fOhm_m2": 0.956, "conductance_per_fOhm_m2": 0.5577, "perfect_crystal's_ballistic_conductance_per_fOhm_m2": 1.2, "percent_of_channels_reflected": 53.3, "program's_estimate_of_the_k_sum's_error_in_the_conductance_percent": 0.8}}, "clean_boundary's_specific_resistance_fOhm_m2": {"r²SCAN": 0.588, "PBEsol": 0.56, "LAK": 0.625}, "added_resistance_fOhm_m2": {"r²SCAN": 0.321, "PBEsol": 0.308, "LAK": 0.331}, "added_as_percent_of_the_clean": {"r²SCAN": 55, "PBEsol": 55, "LAK": 53}, "agreement": "All 3 methods with a value have it raise the resistance, by 53% to 55%.", "in_r²SCAN": {"guest's_neighbours_within_1.25_times_its_shortest_bonds_A": {"Mo": [2.46, 2.46, 2.48, 2.49, 2.5, 2.51, 2.51, 2.62, 3.06]}, "widening_over_the_clean_boundary_A": 0.32, "grains'_slide_from_the_start_A": 0.13, "largest_change_in_a_distance_under_3.5_A_from_the_start_A": 0.39, "guest's_Bader_charge_e": -1.14}, "notes_on_the_results": {"doubts": ["In r²SCAN and PBEsol and LAK this cell or the clean one lacks the second, refined self-consistent run, so their difference is less sure."]}}], "the_boundary": {"about": "In r²SCAN, for the clean boundary in the periodic bicrystal. A bond joins atoms within 3.8 Å. An atom is disturbed if its neighbours lie, as a root mean square, over a tenth of the shortest bond from their places in either grain.", "lattice_constants_A": [3.151, 3.151, 3.151], "energy_J_m2": 1.951, "excess_volume_A3_per_A2": 0.21, "repeat's_area_A2": 25.3, "the_boundary's_plane_is": "a mirror", "disturbed_atoms_per_nm2": 23.7, "net_bonds_missing_per_nm2": 11.9, "shortest_distances_A": {"bicrystal": {"Mo–Mo": 2.54}, "bulk": {"Mo–Mo": 2.73}}}, "structure_at_3.95_guests_per_nm2": {"guest's_place_among_the_atoms_between_counted_from_0": 15, "repeat_in_the_plane_A": [[3.1508, 0.0, 0.0], [-1.5754, 8.0329, 0.0]], "lower_crystal": {"fills_the_heights_below_A": 3.195, "vectors_A": [[3.1508, 0.0, 0.0], [1.5754, 8.0329, 0.0], [0.0, -3.0896, 0.6179]], "atoms_A": [["Mo", 1.575, 0.005, 6.594]]}, "atoms_between_A": [["Mo", -0.001, 7.418, 3.509], ["Mo", -0.001, 4.328, 4.119], ["Mo", -0.001, 1.235, 4.74], ["Mo", 1.575, 6.18, 5.361], ["Mo", 1.575, 3.089, 5.971], ["Mo", 1.575, 0.005, 6.609], ["Mo", -0.001, 4.947, 7.209], ["Mo", -0.001, 1.845, 7.826], ["Mo", 1.575, 6.806, 8.454], ["Mo", 1.575, 3.678, 9.02], ["Mo", 1.575, 0.595, 9.746], ["Mo", -0.001, 5.616, 10.252], ["Mo", -0.001, 2.379, 10.875], ["Mo", 1.575, 7.467, 11.697], ["Mo", 1.575, 4.36, 11.926], ["P", -0.001, 2.97, 13.303], ["Mo", -0.001, 6.025, 13.358], ["Mo", 1.575, 1.084, 13.674], ["Mo", 1.575, 4.193, 14.738], ["Mo", 1.575, 7.304, 15.103], ["Mo", -0.001, 2.276, 15.829], ["Mo", -0.001, 5.473, 16.472], ["Mo", 1.575, 0.482, 16.978], ["Mo", 1.575, 3.574, 17.688], ["Mo", 1.575, 6.688, 18.266], ["Mo", -0.001, 1.729, 18.877], ["Mo", -0.001, 4.822, 19.516], ["Mo", -0.001, 7.915, 20.111], ["Mo", 1.575, 2.964, 20.749], ["Mo", 1.575, 6.055, 21.363], ["Mo", -0.001, 1.11, 21.978], ["Mo", -0.001, 4.202, 22.603], ["Mo", -0.001, 7.291, 23.211]], "upper_crystal": {"fills_the_heights_above_A": 23.523, "vectors_A": [[-3.1508, 0.0, 0.0], [-1.5754, -8.0329, 0.0], [0.0, 3.0896, 0.6179]], "atoms_A": [["Mo", 1.575, -0.123, 20.124]]}}, "run_times": ["r²SCAN relaxation between two leads, in our DFT code (54 atoms): 13 s on one H200.", "r²SCAN relaxation of a bicrystal and its third vector, in our DFT code (127 atoms): 12 s on one H100.", "r²SCAN relaxation of a bicrystal and its third vector, in our DFT code (126 atoms): 202 s on 32 vCPUs (Intel Xeon).", "r²SCAN relaxation between two leads, in our DFT code, 2 runs (55 to 157 atoms): 17 to 22 s each on one H100.", "r²SCAN transmission in our DFT code, 2 runs (81 to 235 atoms): 110 to 340 s each on one H100.", "PBEsol transmission in our DFT code, 3 runs (80 to 235 atoms): 41 to 297 s each on one H100.", "LAK transmission in our DFT code, 2 runs (81 to 235 atoms): 132 to 443 s each on one H100.", "r²SCAN transmission in our DFT code (80 atoms): 797 s on 32 vCPUs (Intel Xeon).", "LAK transmission in our DFT code (80 atoms): 962 s on 32 vCPUs (AMD EPYC 9755).", "r²SCAN relaxation of a bicrystal and its third vector, in our DFT code, 2 runs (42 to 43 atoms): 22 to 102 s each on 16 vCPUs (AMD EPYC, Intel Xeon)."]}